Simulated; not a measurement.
{"formula": "Sc2As", "space_group": "Pnma", "property": "relaxed structure and formation energy", "method": {"name": "r²SCAN", "program": "dft", "known_error": "On compounds other than oxides and halides in our tests, it missed measured formation enthalpies by 0.06 eV per atom and volumes by 1.6% on average. Its competing phases and elements may have used any of our builds. Put on one zero, their energies agreed within 0.13 meV per atom in nine of ten, but about one magnetic run in fifty ended in another state."}, "notes": ["A learned potential took the relaxation's first steps, and DFT finished it. No distortion of lower symmetry was looked for, except any that an order of spins or orbitals brings, so the crystal may be unstable against one.", "The hull is built from a list of measured and predicted phases of these elements, in the same method. Most of those were relaxed by a learned potential and then loosely by DFT, which in a few left the potential's cell as it was.", "In our tests the cohesive energies of 22 transition metals missed by 0.4 eV per atom on average, and a compound carries its elements' errors in proportion.", "The states at the Fermi level are averaged over about 0.1 eV.", "A label such as Sc1 counts that element's sites, in the structure's order."], "caution": "Some of these results are doubtful; see the notes after them.", "values": {"formation_energy_eV_per_atom": -1.066, "energy_above_hull_meV_per_atom": 41, "cohesive_energy_eV_per_atom": 4.71, "band_gap_eV": 0.0, "states_at_fermi_level_per_eV_per_atom": 0.52, "unenhanced_sommerfeld_coefficient_mJ_per_K2_per_mol_of_atoms": 1.21, "density_g_per_cm3": 4.56, "volume_Å3_per_atom": 19.99, "magnetic_order": "ferromagnetic", "kind_of_order_is_decided_in_this_method": true, "net_moment_μB_per_formula_unit": 0.98, "dimensions_of_bonding": 3, "is_polar": false, "nearest_neighbours_Å": {"Sc–As": 2.73}, "neighbours": {"Sc1": "5 As (2 at 2.85, 1 at 2.96 and 2 at 2.99 Å) and 8 Sc at 3.15 to 3.59 Å", "Sc2": "4 As (1 at 2.73, 2 at 2.74 and 1 at 2.84 Å) and 8 Sc at 2.91 to 3.52 Å [ScAs₄ tetrahedron, angles 93 to 120°]", "As": "9 Sc at 2.73 to 2.99 Å"}, "lowest_mixture_of_other_formulas": [{"formula": "Sc7As3", "space_group": "I4/mcm", "share_of_atoms": 0.556, "formation_energy_eV_per_atom": -0.996, "structure_is_from": "the Materials Project"}, {"formula": "Sc5As3", "space_group": "Pnma", "share_of_atoms": 0.444, "formation_energy_eV_per_atom": -1.244, "structure_is_from": "the Materials Project"}], "energy_above_that_mixture_meV_per_atom": 41}, "structure": {"cell": {"a": 7.054, "b": 3.963, "c": 8.58}, "sites": [["Sc", "4c", 0.0468, 0.25, 0.1698], ["Sc", "4c", 0.1325, 0.25, 0.5592], ["As", "4c", 0.2407, 0.25, 0.8644]], "relaxed_in": "r²SCAN", "before_relaxation": {"source": "a calculated one from the Alexandria database", "space_group": "Pnma", "cell": {"a": 7.244, "b": 3.911, "c": 8.535}, "sites": [["Sc", "4c", 0.038, 0.25, 0.163], ["Sc", "4c", 0.133, 0.25, 0.5657], ["As", "4c", 0.2484, 0.25, 0.8654]]}}, "notes_on_the_results": {"notes": ["Through its 5 As, Sc1 shares edges with 12 Sc, and corners with 16 Sc (Sc–As–Sc 104 to 143°). Through its 4 As, Sc2 shares edges with 8 Sc, and corners with 16 Sc (Sc–As–Sc 93 to 143°).", "The formation energy is relative to hcp Sc (ferromagnetic in r²SCAN, unlike the real metal; the moments lower that metal by about 40 meV per Sc atom) and black As (not its usual form).", "Another structure of this formula, one built by analogy with a form of Sc₂Sb, in space group P4/nmm, lies 39 meV per atom below the crystal. That structure has a formation energy of −1.105 eV per atom and 19.9 Å³ per atom, and is listed with 6 atoms in its primitive cell. On its own mesh of k-points, that structure's gap is zero in r²SCAN (a full calculation may find another magnetic order, and a gap that differs by about 1 eV).", "DFT often gives a metal weak moments that the real one lacks, so this one's may not be real."]}, "run_times": {"relaxation_and_ground_state": ["The learned potential PET-MAD, first guess at the structure, which DFT may not use (12 atoms): 14 s on 4 vCPUs (AMD EPYC).", "r²SCAN single point, 7 runs (12 atoms): from 18 s (144 k-points, light settings) to 2.0 min (144 k-points, spin-polarised, light settings) on 4 vCPUs (Intel Xeon), summing to 6.6 min.", "r²SCAN single point, 14 runs: from 9 s (12 atoms, 400 k-points) to 61 s (24 atoms, 72 k-points, spin-polarised, light settings) on 16 vCPUs, summing to 7.4 min.", "r²SCAN relaxation, 9 runs: from 9 s (12 atoms, 168 k-points, 7 steps) to 4.4 min (24 atoms, 100 k-points, spin-polarised, 13 steps) on 16 vCPUs, summing to 19 min.", "r²SCAN single point, 2 runs (12 atoms, 144 k-points, spin-polarised, light settings): 5.0 to 5.5 min each on 4 vCPUs (Intel Xeon).", "r²SCAN single point (12 atoms, 144 k-points, spin-polarised, light settings): 88 s on 16 vCPUs (Intel Xeon).", "r²SCAN single point with band energies (12 atoms, 400 k-points, bands at 186 k-points, spin-polarised): 39 s on 16 vCPUs (Intel Xeon).", "Together these used 8.8 vCPU-hours."]}}